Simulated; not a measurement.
{"formula": "K2PaTeO6", "space_group": "P4mm", "property": "electric field gradients and quadrupole couplings", "method": {"name": "r²SCAN", "program": "dft", "known_error": "In our tests on 74 crystals, 83 quadrupole couplings of various elements lay typically 10% from the measured ones, and within 25% four times in five, though small ones can be far off."}, "notes": ["The gradients are for atoms at rest. Vzz is the tensor's principal value of largest size. A coupling is the size of eQVzz/h, for the isotope's tabulated quadrupole moment Q (Stone, IAEA, INDC(NDS)-0833, 2021). A site's number counts its element's sites in the structure's order.", "Spin–orbit coupling is left out, which can move the gradients at and beside Pa and Te. In our tests it moved some heavy elements' by next to nothing, and Bi's in Bi₂Se₃ by over half.", "The remaining notes are on the crystal's structure and ground state.", "Few compounds of Pa have been made, so a missing competing phase is likelier than usual."], "caution": "Some of these results are doubtful; see the notes after them.", "structure": {"cell": {"a": 5.954, "c": 4.3}, "sites": [["K", "2c", 0.5, 0, 0], ["Pa", "1a", 0, 0, 0.4941], ["Te", "1b", 0.5, 0.5, 0.5148], ["O", "1a", 0, 0, 0.9944], ["O", "1b", 0.5, 0.5, 0.9623], ["O", "4d", 0.2574, 0.2574, 0.4939]], "relaxed_in": "r²SCAN", "starting_structure": "a calculated one from the Alexandria database"}, "values": {"sites": {"K": {"Vzz_1e21_V_per_m2": -0.77, "asymmetry": 0.67, "Vzz_axis": "at right angles to c (towards a neighbouring O)", "isotope": "39K", "quadrupole_coupling_size_MHz": 1.13, "highest_NQR_line_MHz": 0.604}, "Pa": {"Vzz_1e21_V_per_m2": null}, "Te": {"Vzz_1e21_V_per_m2": -4.14, "asymmetry": 0.0}, "O1": {"Vzz_1e21_V_per_m2": 0.08, "asymmetry": 0.0, "isotope": "17O", "quadrupole_coupling_size_MHz": 0.048, "highest_NQR_line_MHz": 0.014}, "O2": {"Vzz_1e21_V_per_m2": 17.9, "asymmetry": 0.0, "isotope": "17O", "quadrupole_coupling_size_MHz": 11.1, "highest_NQR_line_MHz": 3.33}, "O3": {"Vzz_1e21_V_per_m2": 8.43, "asymmetry": 0.09, "isotope": "17O", "quadrupole_coupling_size_MHz": 5.22, "highest_NQR_line_MHz": 1.56}}}, "ground_state": {"method": "r²SCAN", "program": "dft", "energy_above_hull_meV_per_atom": 64, "magnetic_order": "none"}, "notes_on_the_results": {"notes": ["In 10²¹ V/m², Vzz comes out as −14.5 (asymmetry 0.00) at Pa. That isn't given as a value, since the f shell may be partly filled, and this calculation can't be relied on for which of its orbitals are filled.", "At Te, O1, O2 and O3, a coarser mesh of k-points may change the gradient by up to a quarter, or by 0.04 × 10²¹ V/m² where it is small.", "The remaining notes are on the crystal's structure and ground state.", "By the formula's charges, its Te has a partly filled s shell, so in the real crystal those ions may split into two valences and open a gap. In our tests BaBiO₃, SrBiO₃ and BiO₂ were metals with one Bi site, but had gaps in lower forms with two."]}, "run_times": {"this_property": ["r²SCAN single point with electric field gradients, 2 runs (10 atoms): 14 s (1,296 k-points) and 34 s (2,548 k-points) on 16 vCPUs (Intel Xeon)."]}}